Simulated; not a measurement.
{"formula": "ZrSnS4", "space_group": "C2/m", "property": "spin–orbit splittings at the band edges", "method": {"name": "r²SCAN with spin–orbit coupling", "program": "dft", "known_error": "In our tests on 11 semiconductors with no atom heavier than tellurium, r²SCAN's split-off energies were typically 5% under the measured ones (in Carrier and Wei, arXiv:cond-mat/0403409), while its gaps are usually too narrow, and its spin splittings have had only one test against measurement (Sakano et al., arXiv:1205.3005)."}, "notes": ["The bands, and so the gap, were made self-consistent with spin–orbit coupling, with no atom moved.", "The crystal has an inversion, which with time reversal keeps every level twofold, so no band's spins are split.", "Coordinates of k are in the reciprocal axes of the conventional cell."], "caution": "The crystal's structure or ground state is in some doubt; see the notes after the results.", "structure": {"cell": {"a": 13.367, "b": 3.657, "c": 6.417, "beta": 117.48}, "sites": [["Zr", "2a", 0, 0, 0], ["Sn", "2d", 0, 0.5, 0.5], ["S", "4i", 0.123, 0, 0.4576], ["S", "4i", 0.3773, 0, 0.0445]], "relaxed_in": "r²SCAN+rVV10", "starting_structure": "a calculated one from the Alexandria database"}, "values": {"r²SCAN_gap_without_the_coupling_eV": 0.35, "r²SCAN_gap_with_the_coupling_eV": 0.35, "valence_top_at": "Γ", "conduction_bottom_at": "near k = (0.99, 0.47, −0.5)", "valence_spin_splitting_meV": 0, "valence_spin_splitting_coefficient_α_eV_Å": 0, "conduction_spin_splitting_meV": 0, "conduction_spin_splitting_coefficient_α_eV_Å": 0}, "ground_state": {"method": "r²SCAN+rVV10", "program": "dft", "energy_above_hull_meV_per_atom": 67, "magnetic_order": "none"}, "notes_on_the_results": {"notes": ["Without the coupling, neither edge is a threefold level that lies clear of the other bands, so no split-off energy is given.", "The remaining notes are on the crystal's structure and ground state.", "In r²SCAN+rVV10, a gap as narrow as this crystal's is often half the real one, or less."]}, "run_times": {"this_property": ["r²SCAN single point, 2 runs (6 atoms): 8 s (64 k-points) and 9 s (288 k-points) on 4 vCPUs (AMD EPYC).", "r²SCAN single point with band energies (6 atoms, 200 k-points, bands at 242 k-points): 12 s on 16 vCPUs (AMD EPYC).", "r²SCAN single point with band energies (6 atoms, 200 k-points, bands at 29 k-points): 10 s on 4 vCPUs (AMD EPYC).", "r²SCAN+SOC single point with band energies (6 atoms, 120 k-points, with a search for the band edges over many further k-points): 10 s on 16 vCPUs (AMD EPYC).", "Together these used 7.7 vCPU-minutes."]}}